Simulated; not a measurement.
{"series": "Single impacts of Cl at 25 eV on Si(100)-(2×1), with one Cl on each dimer atom, along the normal", "what_changes": "the aim", "about": "These values are gathered from the members' own records, and the series may have further members that aren't given here. A pair of members is compared in the methods that have both. The methods disagree on it if two put it in opposite orders, each by more than any stated margin, and it's otherwise too close to tell if one is within that margin. Signs are counted likewise. A percentage is null where the mean size is within the margin. Agreement between methods doesn't show that they're right.", "quantities": [{"quantity": "the share of its energy that the projectile takes away, in %", "methods_and_checks": ["Each value is from one trajectory of a neutral atom into a slab at rest, by Born–Oppenheimer dynamics in VASP in the functional that is named. It hasn't been checked against measurements. The periodic cells are small, which can change what leaves and the damage. Such cells were tested against much larger ones with Ar, on a learned potential. Where either cell lost an atom off its top, both lost as many in about 70%. The counts of broken bonds differed by 28% of their mean. Bonds are judged by distance."], "members": [{"member": "a point 0.1 Å from the highest Si atom", "note": "In r²SCAN: The Cl stays, and once relaxed lies 2.0 Å above the host's top, bonded to 1 Si (2.06 Å). Nothing leaves within 650 fs. Once relaxed, atoms of the slab that have moved by over 1 Å: 2 Cl (the deepest began 1.9 Å above the host's top). The furthest move is 3.29 Å. Bonds between its remaining atoms that are broken: 1 Si–Si and 1 Si–Cl. New ones: 1 Si–Cl (2.08 Å).", "r²SCAN": 0.0}, {"member": "point 1 of an evenly scattered sequence", "note": "In r²SCAN: The Cl hasn't left by the end, when it's 1.5 Å beneath the host's top, with 0.3 eV of kinetic energy. Nothing leaves within 563 fs. The impact reaches the slab's back, so the slab wasn't relaxed. Its own record lists a doubt.", "r²SCAN": 0.0}]}, {"quantity": "the projectile's greatest depth beneath the host's highest atom, in Å", "methods_and_checks": ["Each value is from one trajectory of a neutral atom into a slab at rest, by Born–Oppenheimer dynamics in VASP in the functional that is named. It hasn't been checked against measurements."], "members": [{"member": "a point 0.1 Å from the highest Si atom", "r²SCAN": -0.7}, {"member": "point 1 of an evenly scattered sequence", "note": "Its own record lists a doubt.", "r²SCAN": 2.58}]}, {"quantity": "the greatest kinetic energy of any of the slab's atoms, in eV", "methods_and_checks": ["Each value is from one trajectory of a neutral atom into a slab at rest, by Born–Oppenheimer dynamics in VASP in the functional that is named. It hasn't been checked against measurements."], "members": [{"member": "a point 0.1 Å from the highest Si atom", "r²SCAN": 14.35}, {"member": "point 1 of an evenly scattered sequence", "note": "Its own record lists a doubt.", "r²SCAN": 18.21}]}, {"quantity": "the potential energy at the step with the greatest force on the projectile, in eV", "methods_and_checks": ["Single points in VASP on structures from one r²SCAN trajectory for each member, counted from the slab at rest and the projectile far away. All the methods share those structures, and what an impact leaves is partly chance, so their agreement doesn't make a jump between members a trend. No such energy has been checked against a measurement."], "members": [{"member": "a point 0.1 Å from the highest Si atom", "r²SCAN": 9.57, "r²SCAN+rVV10": 9.43, "PBEsol": 8.7, "RPBE": 9.79}, {"member": "point 1 of an evenly scattered sequence", "note": "Its own record lists a doubt.", "r²SCAN": 11.1, "r²SCAN+rVV10": 10.91, "PBEsol": 10.22, "RPBE": 11.73}], "agreement": {"margin": 0.2, "all methods": {"on_each_member's_sign": {"agree": 2, "disagree": 0}, "on_each_pair's_order": {"agree": 1, "disagree": 0}}, "r²SCAN+rVV10 against r²SCAN": {"on_each_member's_sign": {"agree": 2, "disagree": 0}, "on_each_pair's_order": {"agree": 1, "disagree": 0}, "mean_difference": -0.165, "mean_absolute_difference_as_percent_of_the_mean_size": 1.6, "mean_absolute_difference_in_changes_between_members_as_percent_of_their_mean_size": 3.3}, "PBEsol against r²SCAN": {"on_each_member's_sign": {"agree": 2, "disagree": 0}, "on_each_pair's_order": {"agree": 1, "disagree": 0}, "mean_difference": -0.875, "mean_absolute_difference_as_percent_of_the_mean_size": 8.5, "mean_absolute_difference_in_changes_between_members_as_percent_of_their_mean_size": 0.7}, "RPBE against r²SCAN": {"on_each_member's_sign": {"agree": 2, "disagree": 0}, "on_each_pair's_order": {"agree": 1, "disagree": 0}, "mean_difference": 0.425, "mean_absolute_difference_as_percent_of_the_mean_size": 4.1, "mean_absolute_difference_in_changes_between_members_as_percent_of_their_mean_size": 26.8}}}]}